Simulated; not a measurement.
{"formula": "PrCo3P2", "space_group": "Pmmn", "property": "electric field gradients and quadrupole couplings", "method": {"name": "r²SCAN", "program": "our DFT code", "known_error": "In our tests on 74 crystals, none a known magnet or with a U, 83 quadrupole couplings lay typically 10% from the measured ones, but small ones can be far off, and in four salts with nearly degenerate d orbitals Fe's Mössbauer splittings were mostly 1.6 to 3 times too large."}, "notes": ["The gradients are for atoms at rest. Vzz is the tensor's principal value of largest size. A coupling is the size of eQVzz/h, for the isotope's tabulated quadrupole moment Q (Stone, IAEA, INDC(NDS)-0833, 2021). A site's number counts its element's sites in the structure's order.", "The gradients are those of the magnetic state, whose order, uneven filling of the orbitals or slight distortion can give a site a gradient or an asymmetry that the structure's symmetry forbids. Where it makes a site's atoms differ, the largest is given. An NQR line leaves out the hyperfine field of that order, which would split it.", "In our tests on five metals of lanthanides with 4f in the core, each relaxed in both codes, our DFT code's and VASP's gradients at atoms other than the lanthanide and Pt differed by up to a quarter, and small ones and their asymmetries by more.", "Any hyperfine field from the 4f moments of Pr is left out.", "The remaining notes are on the crystal's structure and ground state.", "Pr is calculated as trivalent, with its 4f electrons held in the core, so their moment and levels are left out. Its PAW file is pslibrary's, regenerated with an added f projector that was set by agreement with VASP.", "r²SCAN puts the magnetic metals Cr, Fe and Co too low in energy beside many of their compounds, so one that has been made can seem unstable, most of all where that element is among its competing phases.", "r²SCAN can give a metal moments that are too large, or that the real one lacks, and can choose the wrong order."], "caution": "Some of these results are doubtful; see the notes after them.", "values": {"sites": {"Pr1": {"Vzz_1e21_V_per_m2": null}, "Pr2": {"Vzz_1e21_V_per_m2": null}, "Co1": {"Vzz_1e21_V_per_m2": 1.86, "asymmetry": 0.7, "Vzz_axis": "along a", "isotope": "59Co", "quadrupole_coupling_size_MHz": 18.9, "highest_NQR_line_MHz": 3.85}, "Co2": {"Vzz_1e21_V_per_m2": -3.15, "asymmetry": 0.31, "Vzz_axis": "along c (towards a neighbouring P)", "isotope": "59Co", "quadrupole_coupling_size_MHz": 32.0, "highest_NQR_line_MHz": 6.79}, "Co3": {"Vzz_1e21_V_per_m2": 11.7, "asymmetry": 0.13, "Vzz_axis": "along a", "isotope": "59Co", "quadrupole_coupling_size_MHz": 119, "highest_NQR_line_MHz": 25.5}, "Co4": {"Vzz_1e21_V_per_m2": -2.71, "asymmetry": 0.61, "Vzz_axis": "at 55° to its shortest bond (to P)", "isotope": "59Co", "quadrupole_coupling_size_MHz": 27.5, "highest_NQR_line_MHz": 5.66}, "Co5": {"Vzz_1e21_V_per_m2": -2.92, "asymmetry": 0.96, "Vzz_axis": "at 59° to its shortest bond (to P)", "isotope": "59Co", "quadrupole_coupling_size_MHz": 29.6, "highest_NQR_line_MHz": 5.72}, "Co6": {"Vzz_1e21_V_per_m2": -2.79, "asymmetry": 0.73, "Vzz_axis": "at 42° to its shortest bond (to P)", "isotope": "59Co", "quadrupole_coupling_size_MHz": 28.4, "highest_NQR_line_MHz": 5.73}, "P1": {"Vzz_1e21_V_per_m2": 2.17, "asymmetry": 0.06}, "P2": {"Vzz_1e21_V_per_m2": 1.26, "asymmetry": 0.93}, "P3": {"Vzz_1e21_V_per_m2": -3.31, "asymmetry": 0.24}, "P4": {"Vzz_1e21_V_per_m2": 1.38, "asymmetry": 0.96}}}, "structure": {"origin_choice": 2, "cell": {"a": 3.793, "b": 10.593, "c": 12.417}, "sites": [["Pr", "2a", 0.25, 0.25, 0.0181], ["Pr", "4e", 0.25, 0.0647, 0.2934], ["Co", "2a", 0.25, 0.25, 0.4863], ["Co", "2b", 0.25, 0.75, 0.3501], ["Co", "2b", 0.25, 0.75, 0.7958], ["Co", "4e", 0.25, 0.1353, 0.785], ["Co", "4e", 0.25, 0.5478, 0.0712], ["Co", "4e", 0.25, 0.5837, 0.5039], ["P", "2b", 0.25, 0.75, 0.1647], ["P", "2b", 0.25, 0.75, 0.6131], ["P", "4e", 0.25, 0.0981, 0.601], ["P", "4e", 0.25, 0.5512, 0.8884]], "relaxed_in": "r²SCAN", "starting_structure": "a calculated one from the Materials Project"}, "ground_state": {"method": "r²SCAN", "program": "our DFT code", "energy_above_hull_meV_per_atom": 47, "magnetic_order_without_4f_moments": "ferrimagnetic"}, "notes_on_the_results": {"notes": ["In 10²¹ V/m², Vzz comes out as −1.31 (asymmetry 0.28) at Pr1 and +4.35 (asymmetry 0.78) at Pr2. That isn't given as a value, since the 4f electrons are frozen as a round shell, which leaves out their own gradient.", "By Löwdin's projections, Co2's d orbitals hold 7.85 electrons, and dxy + dx²−y² − (dxz + dyz)/2 − dz² is −0.02, with z along the axis of Vzz; Co3's d orbitals hold 7.95 electrons, and dxy + dx²−y² − (dxz + dyz)/2 − dz² is +0.05, with z along the axis of Vzz; Co5's d orbitals hold 7.99 electrons, and dxy + dx²−y² − (dxz + dyz)/2 − dz² is −0.16, with z along the axis of Vzz. These counts move charge from anions to cations, so they compare only between sites with like neighbours, and to about 0.03 electron. A positive imbalance makes Vzz more positive, but uneven p orbitals, which aren't counted, often outweigh it.", "At P1, P2, P3 and P4, a coarser mesh of k-points may change the gradient by up to a quarter, or by 0.04 × 10²¹ V/m² where it is small.", "Where the asymmetry is near 1, Vzz's sign and axis say little."]}, "run_times": {"this_property": ["Our DFT code, r²SCAN single point with electric field gradients, with its SCF unconverged, 3 runs (36 atoms, spin-polarised): from 5.1 min (108 k-points) to 22 min (216 k-points) on 16 vCPUs, summing to 39 min.", "Our DFT code, r²SCAN single point with electric field gradients, 2 runs (36 atoms, spin-polarised): 17 min (108 k-points) and 27 min (216 k-points) on 32 vCPUs (Intel Xeon).", "Our DFT code, r²SCAN single point, with its SCF unconverged (36 atoms, 180 k-points, spin-polarised): 5.6 min on 16 vCPUs (AMD EPYC).", "Our DFT code, r²SCAN single point (36 atoms, 180 k-points, spin-polarised): 9.0 min on 32 vCPUs (AMD EPYC).", "Together these used 40 vCPU-hours."]}}